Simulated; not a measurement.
{"formula": "Y4PdAu3", "space_group": "Pmm2", "property": "surface energy and work function", "of": {"face": "(0 0 1)", "terminations": ["Y, with Au at 0.53 Å and Pd at 2.36 Å beneath it as cut", "Y, with Au at 0.55 Å and Au at 2.45 Å beneath it as cut"]}, "method": {"name": "r²SCAN on a slab", "program": "dft", "known_error": "In our r²SCAN tests, work functions were 0.2 eV too low on average and up to 0.7 (37 faces of 16 crystals), and five elements' mean surface energies within 21% of measurement; compounds' are untested."}, "notes": ["The surface stress is rough: in our test on one face of a metal, it went from 0.8 to 1.9 N/m with the mesh and the thickness.", "The cut breaks 11.5 Y–Au (2.98 to 3.01 Å) bonds per nm², for the two new faces together.", "The slab's two sides differ, so its energy and stress are their means, and any pair of numbers is in the order of the terminations.", "The slab is bare and stoichiometric. A learned potential (PET-OMat) chose its cut and starting positions, from which r²SCAN relaxed it, with its middle held. A reconstruction may have been missed, and no other thickness was tried.", "The values leave out spin–orbit coupling."], "structure": {"cell": {"a": 3.755, "b": 4.638, "c": 10.779}, "sites": [["Y", "1a", 0, 0, 0], ["Y", "1b", 0, 0.5, 0.2829], ["Y", "1c", 0.5, 0, 0.5106], ["Y", "1d", 0.5, 0.5, 0.7796], ["Pd", "1a", 0, 0, 0.729], ["Au", "1b", 0, 0.5, 0.5595], ["Au", "1c", 0.5, 0, 0.2318], ["Au", "1d", 0.5, 0.5, 0.0554]], "relaxed_in": "r²SCAN", "starting_structure": "a calculated one from the Alexandria database", "slab": {"atoms": 8, "thickness_A": 10.8, "surface_cell": {"a": 3.76, "b": 4.64, "gamma": 90.0}}}, "values": {"mean_surface_energy_J_per_m2": 1.03, "work_function_eV": [3.11, 3.3], "mean_tensile_surface_stress_averaged_over_directions_N_per_m": 0.8, "outer_atoms_move_out_from_slab_middle_A": [{"Y": -0.12}, {"Y": -0.1}]}, "ground_state": {"method": "r²SCAN", "program": "dft", "energy_above_hull_meV_per_atom": 0, "magnetic_order": "none"}, "notes_on_the_results": {"notes": ["Another cut of this face gives 1.08 J/m², as the mean of its two sides."]}, "run_times": {"this_property": ["The learned potential PET-OMat, first guess at the structure, which DFT may not use (8 atoms): 8 s on 4 vCPUs (AMD EPYC).", "The learned potential PET-OMat, screening and relaxations of candidate slabs, 3 runs (at most 112 atoms): from 22 s (1 face) to 2.8 min (13 faces) on 16 vCPUs (AMD EPYC), summing to 4.1 min.", "r²SCAN relaxation in a fixed cell, 5 runs (cell with vacuum): from 15 s (8 atoms, 80 k-points, 4 steps) to 3.8 min (48 atoms, 20 k-points, 4 steps) on 16 vCPUs (Intel Xeon), summing to 7.6 min.", "r²SCAN single point, 2 runs (8 atoms, 180 k-points, cell with vacuum): 78 to 89 s each on 4 vCPUs (Intel Xeon).", "r²SCAN single point, 7 runs: from 19 s (8 atoms, 1,260 k-points) to 5.7 min (48 atoms, 45 k-points, cell with vacuum) on 16 vCPUs (Intel Xeon), summing to 14 min.", "Together these used 6.9 vCPU-hours.", "These runs were for 5 cuts of its faces together."]}}